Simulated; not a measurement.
{"formula": "Pd7P2Te", "space_group": "I4/mmm", "property": "relaxed structure and formation energy", "method": {"name": "r²SCAN", "program": "dft", "known_error": "On compounds other than oxides and halides in our tests, it missed measured formation enthalpies by 0.06 eV per atom and volumes by 1.6% on average. Its competing phases and elements may have used any of our builds. Put on one zero, their energies agreed within 0.13 meV per atom in nine of ten, but about one magnetic run in fifty ended in another state."}, "notes": ["A learned potential took the relaxation's first steps, and DFT finished it. No distortion of lower symmetry was looked for, except any that an order of spins or orbitals brings, so the crystal may be unstable against one.", "The values with spin–orbit coupling rest on a further run, with no atom moved. All the others leave it out.", "The hull is built from a list of measured and predicted phases of these elements, in the same method. Most of those were relaxed by a learned potential and then loosely by DFT, which in a few left the potential's cell as it was.", "In our tests the cohesive energies of 22 transition metals missed by 0.4 eV per atom on average, and a compound carries its elements' errors in proportion.", "The states at the Fermi level are averaged over about 0.1 eV.", "A label such as Pd1 counts that element's sites, in the structure's order.", "Our list of phases has no other structure of this formula, so none was compared."], "values": {"formation_energy_eV_per_atom": -0.415, "energy_above_hull_meV_per_atom": 67, "cohesive_energy_eV_per_atom": 4.19, "band_gap_eV": 0.0, "states_at_fermi_level_per_eV_per_atom": 0.53, "unenhanced_sommerfeld_coefficient_mJ_per_K2_per_mol_of_atoms": 1.25, "density_g_per_cm3": 9.74, "volume_Å3_per_atom": 15.93, "magnetic_order": "none", "formation_energy_with_spin_orbit_eV_per_atom": -0.408, "band_gap_with_spin_orbit_eV": 0.0, "states_at_fermi_level_with_spin_orbit_per_eV_per_atom": 0.55, "dimensions_of_bonding": 3, "is_polar": false, "nearest_neighbours_Å": {"Pd–P": 2.38, "Pd–Te": 2.83}, "neighbours": {"Pd1": "4 Te at 2.83 Å and 8 Pd at 2.96 Å", "Pd2": "4 P at 2.50 Å and 6 Pd (2 at 2.77 and 4 at 2.83 Å) [PdP₄ tetrahedron]", "Pd3": "2 P at 2.38 Å (115° apart), 7 Pd (1 at 2.77, 4 at 2.83 and 2 at 2.96 Å) and 2 Te at 2.96 Å", "P": "8 Pd (4 at 2.38 and 4 at 2.50 Å) [PPd₈ cube]", "Te": "12 Pd (4 at 2.83 and 8 at 2.96 Å) [TePd₁₂ cuboctahedron]"}, "lowest_mixture_of_other_formulas": [{"formula": "Pd3P", "space_group": "Pnma", "share_of_atoms": 0.8, "formation_energy_eV_per_atom": -0.509, "structure_is_from": "the Materials Project"}, {"formula": "Pd3Te2", "space_group": "R32", "share_of_atoms": 0.125, "formation_energy_eV_per_atom": -0.398, "structure_is_from": "OQMD"}, {"formula": "PdTe2", "space_group": "P-3m1", "share_of_atoms": 0.075, "formation_energy_eV_per_atom": -0.334, "structure_is_from": "the Materials Project"}], "energy_above_that_mixture_meV_per_atom": 67}, "structure": {"cell": {"a": 4.009, "c": 19.82}, "sites": [["Pd", "2a", 0, 0, 0], ["Pd", "4d", 0, 0.5, 0.25], ["Pd", "8g", 0, 0.5, 0.1101], ["P", "4e", 0, 0, 0.1747], ["Te", "2b", 0, 0, 0.5]], "relaxed_in": "r²SCAN", "before_relaxation": {"source": "a calculated one from the Alexandria database", "space_group": "I4/mmm", "cell": {"a": 4.042, "c": 19.889}, "sites": [["Pd", "2a", 0, 0, 0], ["Pd", "4d", 0, 0.5, 0.25], ["Pd", "8g", 0, 0.5, 0.1094], ["P", "4e", 0, 0, 0.1748], ["Te", "2b", 0, 0, 0.5]]}}, "notes_on_the_results": {"notes": ["Through its 4 Te, Pd1 shares edges with 12 Pd, and corners with 20 Pd (Pd–Te–Pd 119 to 180°). Through its 4 P, Pd2 shares edges with 6 Pd, and corners with 16 Pd (Pd–P–Pd 107 to 176°). Through its 2 P and 2 Te, Pd3 shares edges with 8 Pd, and corners with 20 Pd (Pd–P/Te–Pd 85 to 180°).", "The formation energy is relative to fcc Pd (ferromagnetic in r²SCAN, unlike the real metal; the moments lower that metal by about 10 meV per Pd atom), black P (measured enthalpies usually start from red P or else from white P, which lies higher) and trigonal Te.", "No lower state came from starting with parallel spins."]}, "run_times": {"relaxation_and_ground_state": ["The learned potential PET-MAD, first guess at the structure, which DFT may not use (10 atoms): 9 s on 4 vCPUs (AMD EPYC).", "r²SCAN single point, 5 runs (10 atoms): from 6 s (243 k-points, light settings) to 11 s (243 k-points, spin-polarised, light settings) on 4 vCPUs (AMD EPYC), summing to 49 s.", "r²SCAN relaxation (10 atoms, 243 k-points, 6 steps): 11 s on 4 vCPUs (AMD EPYC).", "r²SCAN relaxation (10 atoms, 576 k-points, 5 steps): 12 s on 16 vCPUs (AMD EPYC).", "r²SCAN single point with band energies (10 atoms, 288 k-points, bands at 157 k-points): 11 s on 16 vCPUs (AMD EPYC).", "r²SCAN single point with density of states (10 atoms, 147 k-points, 1,176-point k-mesh for the density of states): 23 s on 4 vCPUs (AMD EPYC).", "r²SCAN+SOC single point with density of states (10 atoms, 147 k-points, 1,176-point k-mesh for the density of states): 21 s on 16 vCPUs (AMD EPYC).", "Together these used 18 vCPU-minutes."]}}